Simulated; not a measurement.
{"formula": "BaCaHgBi2", "space_group": "Cmc2_1", "property": "orbital make-up of the electronic states", "method": {"name": "r²SCAN+rVV10, with Löwdin's projections of the states", "program": "our DFT code", "known_error": "In our tests on 61 crystals, our DFT code and VASP agreed within 0.05 eV on a centre and 1 point on a share nine times in ten, but another choice of orbitals often changes a share by 10 to 60% of itself, and typically moves a centre by 0.1 eV, or by 0.3 for an early metal's d and 0.7 for a metal's p."}, "notes": ["Our DFT code projects the states on free atoms' orbitals, made orthogonal by Löwdin's method, and our own script averages over energy, so counts and shares are approximate.", "A shell's centre is the mean energy of the middle 80% of its filled states, over all its element's atoms, and its marks are the means around their 10% and 90% points. Its count includes its share of the bonds, so a formally empty shell has one too.", "Energies are from the Fermi level, and states are counted down to −17 eV. A shell may have gaps between its marks, so its centre is a mean and needn't be a level. Weight in a distant band can pull a mark far out, and the centre too.", "Densities of states are of both spins, and are converged to about 5%, except beside narrow peaks and in dips. Those at the Fermi level are averaged over about 0.1 eV, so beside a steep edge they take in its tail.", "The rest of the states lies in shells that aren't named, such as most elements' outer s, or in no orbital, as between the atoms. Most metals' empty p shells aren't projected on, so their neighbours' counts and shares take in part of that weight.", "The empty d shells of Ba and Ca are projected on for the shares, and not for the counts.", "The d shells of Ba and Ca are wide enough to take in part of the neighbours' states, so their weight at the Fermi level can be too high.", "These states are calculated without spin–orbit coupling, which would split Ba 5p, Bi 6p and Hg 5d."], "caution": "The crystal's structure or ground state is in some doubt; see the notes after the results.", "values": {"filled_shells": {"Ba 5p": {"electrons_per_atom": 6.0, "centre_eV": -14.23, "lower_mark_eV": -14.4, "upper_mark_eV": -13.9}, "Hg 5d": {"electrons_per_atom": 9.9, "centre_eV": -7.62, "lower_mark_eV": -7.8, "upper_mark_eV": -7.4}, "Bi 6s": {"electrons_per_atom": 1.9, "centre_eV": -10.91, "lower_mark_eV": -11.3, "upper_mark_eV": -8.3}, "Bi 6p": {"electrons_per_atom": 4.6, "centre_eV": -2.02, "lower_mark_eV": -4.6, "upper_mark_eV": -1.0}}, "states_at_the_fermi_level_per_eV_per_atom": 0.003, "mean_states_per_eV_per_atom_in_ranges_from_the_fermi_level": {"−1.5 to 0 eV": 0.44, "−0.3 to 0 eV": null, "0 to 0.3 eV": 0.006, "0 to 1.5 eV": 0.39}, "shares_at_the_fermi_level_percent": {"Bi 6p": 76, "Ba 5d": 6, "Ca 3d": 5, "Hg 5d": 2, "Bi 6s": 2, "the rest": 9}, "states_at_the_fermi_level_per_eV_per_atom_of_its_element": {"Ba 5d": 0.001, "Ca 3d": 0.001, "Hg 5d": 0.0, "Bi 6s": 0.0, "Bi 6p": 0.005}}, "structure": {"cell": {"a": 4.827, "b": 18.833, "c": 7.511}, "sites": [["Ba", "4a", 0, 0.1985, 0], ["Ca", "4a", 0, 0.0146, 0.3159], ["Hg", "4a", 0, 0.4033, 0.1576], ["Bi", "4a", 0, 0.1657, 0.5161], ["Bi", "4a", 0, 0.4378, 0.5475]], "relaxed_in": "r²SCAN+rVV10", "starting_structure": "a calculated one from the Open Quantum Materials Database"}, "ground_state": {"method": "r²SCAN+rVV10", "program": "our DFT code", "energy_above_hull_meV_per_atom": 0, "magnetic_order": "none"}, "notes_on_the_results": {"notes": ["No mean is given from −0.3 to 0 eV, since so many states lie near the range's far end that the table's steps of 0.05 eV, with a slight error in the Fermi level, could change it by over a tenth.", "Within 1.5 eV of the Fermi level the density of states, per eV and atom and averaged over about 0.1 eV, is highest (1.04) at the lower end of that range. Within 1.5 eV of the Fermi level it is lowest (0.002) at +0.05 eV.", "The remaining notes are on the crystal's structure and ground state.", "The ground state's bands, in r²SCAN+rVV10, touch or overlap only slightly, and that functional can close a real gap.", "Spin–orbit coupling takes the ground state's density of states at the Fermi level from 0.00 to 0.03 per eV per atom."]}, "run_times": {"this_property": ["Our DFT code, r²SCAN+rVV10 single point with density of states, 2 runs (10 atoms, 320 k-points, 1,764-point k-mesh for the density of states): 87 s to 2.1 min each on 16 vCPUs.", "Of these, the runs added for the analysis of the shells (methods run: r²SCAN+rVV10) used 23 vCPU-minutes.", "Of these, the runs added for the analysis of the Fermi level (methods run: r²SCAN+rVV10) used 33 vCPU-minutes.", "A calculation may also rest on runs that weren't added for it."]}}